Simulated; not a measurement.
{"material": "amorphous Si₆₁Mg₂₈Al₁₁ oxide", "nominal_atomic_percent": {"Al": 4.13, "Mg": 10.51, "O": 62.48, "Si": 22.89}, "how_its_cells_were_made": "The learned potential PET-MAD-S 1.6 cooled 6 melts of about 100 atoms (starting temperature 3400 to 4400 K) at 76 to 96 K/ps, with its pressure corrected to DFT's, to 45% of their starting temperature, and then to 300 K in a few ps. VASP, in r²SCAN+rVV10 without spin, then relaxed each glass's atoms and volume at 0 K. Springs kept the hot anions from pairing. So fast a quench leaves more disorder than a real glass has, and the composition may really crystallise or unmix.", "cell": "Number 3 of 6. One cell's values scatter about the glass's.", "atoms_in_the_cell": {"Al": 4, "Mg": 11, "O": 63, "Si": 23}, "structure": {"method": "A learned potential's quench, last relaxed in r²SCAN+rVV10 by our DFT code.", "cubic_cell_side_angstrom": 10.885, "positions_angstrom": {"Al": [[3.24, 1.61, 1.74], [4.39, 9.63, 8.9], [2.6, 7.69, 10.5], [9.67, 2.38, 7.11]], "Mg": [[5.34, 7.15, 1.32], [5.72, 9.25, 6.48], [6.79, 1.92, 8.88], [9.99, 0.91, 10.34], [9.47, 4.77, 4.64], [4.05, 4.83, 6.65], [0.41, 9.59, 1.83], [4.58, 3.49, 10.05], [10.3, 1.87, 2.65], [3.83, 9.81, 3.24], [4.14, 4.58, 2.31]], "O": [[6.88, 10.59, 7.46], [6.82, 3.09, 2.25], [8.08, 8.9, 9.21], [1.34, 4.27, 1.2], [9.63, 10.21, 7.74], [4.73, 8.65, 4.68], [10.34, 4.94, 10.2], [10.45, 6.02, 1.8], [7.02, 0.01, 1.27], [10.57, 8.62, 3.56], [4.22, 6.67, 2.79], [1.59, 6.48, 9.92], [8.02, 5.34, 6.13], [8.93, 9.63, 5.32], [5.48, 10.19, 10.13], [9.88, 1.17, 5.89], [1.83, 7.76, 4.99], [4.07, 3.52, 3.91], [6.12, 6.33, 4.52], [10.36, 3.82, 6.38], [8.3, 4.72, 0.96], [5.72, 3.96, 6.33], [8.26, 0.68, 9.45], [3.9, 1.75, 5.89], [7.9, 3.39, 4.7], [7.03, 7.85, 6.51], [1.73, 2.31, 10.31], [1.83, 9.85, 3.35], [5.71, 5.18, 1.13], [2.79, 9.31, 9.59], [0.57, 9.91, 5.76], [10.88, 6.05, 7.86], [1.79, 5.52, 3.38], [3.9, 3.04, 1.0], [1.98, 5.02, 6.25], [0.63, 10.62, 10.75], [2.29, 1.7, 7.84], [1.47, 1.84, 2.06], [6.65, 6.61, 9.47], [4.14, 10.62, 7.5], [7.96, 2.87, 7.34], [8.57, 7.09, 4.41], [3.19, 0.22, 0.67], [6.02, 1.65, 4.4], [1.93, 8.7, 0.88], [10.52, 3.83, 3.26], [3.65, 6.19, 5.22], [3.87, 0.95, 3.28], [1.41, 4.13, 8.61], [4.46, 5.32, 8.58], [6.83, 8.31, 0.53], [4.93, 9.21, 1.76], [9.77, 10.83, 1.76], [8.34, 1.23, 3.25], [6.53, 3.22, 10.42], [4.26, 7.13, 10.51], [0.11, 5.98, 5.21], [4.82, 8.07, 8.18], [8.04, 9.29, 3.0], [10.28, 2.42, 0.71], [4.79, 2.15, 8.5], [10.63, 2.05, 8.57], [8.98, 7.06, 10.78]], "Si": [[4.42, 2.05, 4.38], [7.2, 2.37, 3.61], [7.66, 7.7, 10.13], [0.37, 5.14, 6.58], [4.68, 7.06, 4.28], [9.01, 8.61, 4.1], [3.85, 1.34, 7.45], [7.36, 6.73, 5.5], [5.05, 6.72, 9.09], [9.5, 5.66, 0.51], [1.94, 6.13, 4.92], [10.0, 10.49, 6.2], [2.13, 10.13, 10.88], [1.05, 9.05, 4.48], [6.82, 4.04, 0.89], [5.98, 9.76, 0.7], [1.29, 2.51, 8.78], [0.57, 4.91, 2.49], [8.26, 10.74, 2.29], [7.25, 3.85, 6.22], [0.63, 5.45, 9.23], [0.97, 2.74, 0.79], [8.12, 10.31, 8.41]]}}, "density": {"method": "The volume that VASP's r²SCAN+rVV10 gave after the learned potential's quench.", "known_error": "It was 4% from the measured density (root mean square) in 45 oxide glasses and dense films.", "g_per_cm3": 2.61}, "thermal_conductivity": {"method": "Calculated by the harmonic theory of Allen and Feldman, in r²SCAN+rVV10 without spin, by our plane-wave PAW DFT code. That relaxed the cell's atoms again at its volume, to 0.003 eV/Å, and found its force constants by perturbation theory, at 500 eV and Γ. They were interpolated to 4×4×4 wavevectors, with the long-ranged forces of the Born charges. A mode's diffusivity sums its couplings to the others by the heat flux, and we gave that sum's delta function a Gaussian's standard deviation of 1.4 meV, which is four spacings of the lower half of the modes. The modes have Bose–Einstein statistics, and the structure is frozen at every temperature. Anharmonicity, the long free paths of sound waves, any electrons' heat and a film's interfaces are left out.", "known_error": "It usually reads low, and it failed its check on films. For about 55 bulk oxide glasses at room temperature, it gave a median 0.8 of the measured value, and 0.65 to 1.1 for eight in ten. About a quarter of those were measured as diffusivities, which we multiplied by our own heat capacities. For 19 oxide and nitride films the median was 0.8 too, but that range was 0.5 to 1.6, and it predicted the changes between one laboratory's films no better than assuming none. In–Zn and In–Ga–Zn oxides read 0.45 to 0.75, and no oxide of Hf or Zr could be checked. Other temperatures are nearly unchecked, and the cold values can be much lower still, as Si₃N₄'s was at 100 K.", "at_300_k_w_per_m_k": 1.02, "along_x_y_and_z_at_300_k_w_per_m_k": [1.02, 1.02, 1.01], "by_temperature_w_per_m_k": {"100 K": 0.488, "150 K": 0.698, "200 K": 0.842, "250 K": 0.944, "300 K": 1.02, "400 K": 1.12, "500 K": 1.18, "600 K": 1.21}}, "dielectric_response": {"method": "Perturbation theory in r²SCAN+rVV10 by our DFT code, on a shifted 2×2×2 mesh, with the ions' part from the harmonic modes at Γ. One soft mode can dominate that part in a cell.", "known_error": "These weren't themselves checked against measurements. In 356 oxide cells both constants were a median 2% above those of a method in VASP, whose static constant erred by about 25% against measured oxides. That one was 1.6 to 1.8 times too high for five of nine films with much La or Zr, and only 0.4 to 0.6 of the four highest measured constants, those of Nb₂O₅, SrTa₂O₆, LaLuO₃ and a bismuth borate.", "electronic_dielectric_constant": 2.43, "static_dielectric_constant": 6.01, "mean_born_charges_e": {"Al": 2.65, "Mg": 2.06, "O": -1.66, "Si": 3.11}}, "run_times": ["r²SCAN+rVV10 relaxation, perturbation theory with a field and Allen–Feldman sums in our DFT code (101 atoms): 380 s on 16 vCPUs (AMD EPYC)."]}